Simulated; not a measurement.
{"formula": "BaAgSn3", "space_group": "I4mm", "property": "surface energy and work function", "of": {"face": "(1 1 2)", "terminations": ["Ag, with BaSn2 at 0.84 Å beneath it as cut", "Sn, with BaSn2 at 0.63 Å beneath it as cut"]}, "method": {"name": "r²SCAN on a slab", "program": "dft", "known_error": "In our r²SCAN tests, work functions were 0.2 eV too low on average and up to 0.7 (37 faces of 16 crystals), and five elements' mean surface energies within 21% of measurement; compounds' are untested."}, "notes": ["The surface stress is rough: in our test on one face of a metal, it went from 0.8 to 1.9 N/m with the mesh and the thickness.", "The cut breaks 12.5 Ba–Sn (3.76 to 3.80 Å), 8.3 Sn–Sn (3.03 to 3.58 Å), 6.3 Ba–Ag (3.91 to 4.09 Å) and 4.2 Ag–Sn (2.83 Å) bonds per nm², for the two new faces together.", "The slab's two sides differ, so its energy and stress are their means, and any pair of numbers is in the order of the terminations.", "The slab is bare and stoichiometric. A learned potential (PET-OMat) chose its cut and starting positions, from which r²SCAN relaxed it, with its middle held. A reconstruction may have been missed, and no other thickness was tried.", "The values leave out spin–orbit coupling."], "structure": {"cell": {"a": 5.059, "c": 11.349}, "sites": [["Ba", "2a", 0, 0, 0], ["Ag", "2a", 0, 0, 0.3607], ["Sn", "2a", 0, 0, 0.6031], ["Sn", "4b", 0, 0.5, 0.2497]], "relaxed_in": "r²SCAN", "starting_structure": "a calculated one from the Open Quantum Materials Database", "slab": {"atoms": 25, "thickness_A": 15.1, "surface_cell": {"a": 6.71, "b": 7.15, "gamma": 90.0}}}, "values": {"mean_surface_energy_J_per_m2": 0.49, "work_function_eV": [3.67, 3.82], "mean_tensile_surface_stress_averaged_over_directions_N_per_m": 0.9, "outer_atoms_move_out_from_slab_middle_A": [{"Ag": -0.58}, {"Sn": -0.14}]}, "ground_state": {"method": "r²SCAN", "program": "dft", "energy_above_hull_meV_per_atom": 0, "magnetic_order": "none"}, "run_times": {"this_property": ["The learned potential PET-OMat, first guess at the structure, which DFT may not use (5 atoms): 8 s on 4 vCPUs (Intel Xeon).", "The learned potential PET-OMat, screening and relaxations of candidate slabs, 3 runs (at most 112 atoms): from 29 s (1 face) to 3.3 min (12 faces) on 16 vCPUs, summing to 4.7 min.", "r²SCAN relaxation in a fixed cell, 5 runs (cell with vacuum): from 35 s (15 atoms, 64 k-points, 4 steps) to 2.5 min (30 atoms, 24 k-points, 5 steps) on 16 vCPUs, summing to 7.1 min.", "r²SCAN single point, 7 runs: from 33 s (15 atoms, 121 k-points, cell with vacuum) to 2.1 min (10 atoms, 810 k-points) on 16 vCPUs, summing to 9.1 min.", "r²SCAN single point, 3 runs (5 atoms): from 56 s (1,452 k-points) to 1.9 min (1,584 k-points) on 4 vCPUs (AMD EPYC), summing to 4.0 min.", "Together these used 5.8 vCPU-hours.", "These runs were for 5 cuts of its faces together."]}}